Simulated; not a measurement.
{"formula": "NpSnBr5", "space_group": "P2_1/m", "property": "relaxed structure and formation energy", "method": {"name": "r²SCAN+rVV10", "program": "dft", "known_error": "On compounds of Pa to Cm in our tests, with or without rVV10, it missed over 50 measured formation enthalpies by 0.07 to 0.08 eV per atom and 147 volumes by 2.2% on average."}, "notes": ["A learned potential took the relaxation's first steps, and DFT finished it. No distortion of lower symmetry was looked for, except any that an order of spins or orbitals brings, so the crystal may be unstable against one.", "The values with spin–orbit coupling rest on a further run, with no atom moved and the spins started along c. All the others leave it out. With Pa to Cm we haven't tested the coupling's effect on the formation energy against measurement, and it can differ much between functionals and between programs.", "The hull is built from a list of measured and predicted phases of these elements, in the same method. Most of those were relaxed by a learned potential and then loosely by DFT, which in a few left the potential's cell as it was.", "In our tests the cohesive energies of Th to Cm missed by up to 1 eV per atom.", "A label such as Br1 counts that element's sites, in the structure's order.", "Our list of phases has no other structure of this formula, so none was compared.", "A partly filled 5f shell has several states in r²SCAN, and a calculation can end in one that is up to 0.1 eV per atom above the lowest, with another gap and another ranking of the magnetic orders.", "The moments on neptunium are the spins alone, without the orbital moment, which opposes the spin and is usually as large or larger. The real moments on neptunium, and their order, may be quite different, or they may vanish.", "Neptunium has no stable isotope, so this crystal is radioactive.", "With spin–orbit coupling a gap in r²SCAN+rVV10 is usually too narrow, so it needn't be nearer the real one than the gap without.", "r²SCAN+rVV10 can choose the wrong magnetic order, or give one to a crystal that really has none."], "caution": "Some of these results are doubtful; see the notes after them.", "structure": {"cell": {"a": 7.755, "b": 4.343, "c": 13.476, "beta": 89.19}, "sites": [["Np", "2e", 0.0832, 0.25, 0.1531], ["Sn", "2e", 0.5829, 0.25, 0.6367], ["Br", "2e", 0.1378, 0.25, 0.7797], ["Br", "2e", 0.1414, 0.25, 0.373], ["Br", "2e", 0.4465, 0.25, 0.1746], ["Br", "2e", 0.6587, 0.25, 0.4298], ["Br", "2e", 0.81, 0.25, 0.9879]], "relaxed_in": "r²SCAN+rVV10", "before_relaxation": {"source": "a calculated one from the Alexandria database", "space_group": "P2_1/m", "cell": {"a": 8.302, "b": 4.357, "c": 13.991, "beta": 93.08}, "sites": [["Np", "2e", 0.0899, 0.25, 0.1478], ["Sn", "2e", 0.5931, 0.25, 0.6335], ["Br", "2e", 0.1096, 0.25, 0.7901], ["Br", "2e", 0.149, 0.25, 0.3636], ["Br", "2e", 0.4294, 0.25, 0.181], ["Br", "2e", 0.6483, 0.25, 0.4321], ["Br", "2e", 0.8178, 0.25, 0.9862]]}}, "values": {"formation_energy_eV_per_atom": -1.416, "energy_above_hull_meV_per_atom": 57, "cohesive_energy_eV_per_atom": 3.67, "band_gap_eV": 1.76, "gap_is_direct": true, "least_direct_gap_eV": 1.76, "density_g_per_cm3": 5.53, "volume_Å3_per_atom": 32.41, "magnetic_order": "ferromagnetic", "kind_of_order_is_decided_in_this_method": false, "net_moment_μB_per_formula_unit": 4.0, "formation_energy_with_spin_orbit_eV_per_atom": -1.376, "band_gap_with_spin_orbit_eV": 1.43, "dimensions_of_bonding": 2, "is_polar": false, "nearest_neighbours_Å": {"Np–Br": 2.84, "Sn–Br": 2.84}, "neighbours": {"Np": "7 Br at 2.84 to 3.10 Å", "Sn": "7 Br at 2.84 to 3.35 Å [1 more Br at 3.93 Å]", "Br1": "2 Np at 2.90 Å (97° apart)", "Br2 and Br3": "1 Np at 2.84 to 3.00 Å and 2 Sn at 3.05 to 3.35 Å", "Br4": "3 Sn (1 at 2.84 and 2 at 3.01 Å)", "Br5": "3 Np (2 at 2.99 and 1 at 3.10 Å)"}, "lowest_mixture_of_other_formulas": [{"formula": "NpBr3", "space_group": "P6_3/m", "share_of_atoms": 0.571, "formation_energy_eV_per_atom": -1.952, "structure_is_from": "the Materials Project"}, {"formula": "SnBr2", "space_group": "Pnma", "share_of_atoms": 0.429, "formation_energy_eV_per_atom": -0.832, "structure_is_from": "the Materials Project"}], "energy_above_that_mixture_meV_per_atom": 57}, "notes_on_the_results": {"notes": ["Through its 7 Br, Np shares edges with 4 Np and 2 Sn. Through its 7 Br, Sn shares faces with 2 Sn, and edges with 2 Np and 2 Sn.", "The strongest bonds, judged by their lengths, form layers, and the shortest contact between those is Br–Br at 3.75 Å.", "The formation energy is relative to α-Np, grey Sn and solid Br₂.", "The band gap is direct, at the zone-boundary point k = (0.5, 0, 0.5). Both edges of the gap belong to the majority spin. r²SCAN puts the filled 5f levels of neptunium too high and the empty ones too low, so the real gap may be much wider than r²SCAN's, as it was by 1.5 to 2 eV in our tests of three dioxides. Here k is in the reciprocal axes of the conventional cell.", "Its orders lie further apart than couplings of spins could put them, mostly by their fillings of the 5f orbitals, so the order is in doubt."]}, "run_times": {"relaxation_and_ground_state": ["The learned potential PET-OMat, first guess at the structure, which DFT may not use (14 atoms): 9 s on 4 vCPUs (Intel Xeon).", "r²SCAN+rVV10 single point, 21 runs (spin-polarised): from 26 s (28 atoms, 12 k-points, light settings) to 13 min (28 atoms, 48 k-points) on 16 vCPUs, summing to 71 min.", "r²SCAN+rVV10 single point, 3 runs (14 atoms, 24 k-points, spin-polarised, light settings): 94 s to 6.9 min each on 4 vCPUs (Intel Xeon), summing to 15 min.", "r²SCAN+rVV10 relaxation, with its SCF unconverged, 2 runs (spin-polarised): 2.6 min (14 atoms, 24 k-points) and 5.5 min (28 atoms, 48 k-points) on 16 vCPUs (Intel Xeon).", "r²SCAN+rVV10 relaxation, 4 runs (14 atoms, spin-polarised): from 2.4 min (24 k-points, 2 steps) to 8.1 min (100 k-points, 7 steps) on 16 vCPUs, summing to 23 min.", "r²SCAN+rVV10 relaxation, 2 runs (28 atoms, 48 k-points, spin-polarised, 6 steps): 15 to 21 min each on 32 vCPUs (Intel Xeon).", "r²SCAN+rVV10 single point with band energies, 3 runs (14 atoms, spin-polarised): from 3.1 min (16 k-points, bands at 19 k-points) to 8.1 min (96 k-points, bands at 56 k-points) on 16 vCPUs (Intel Xeon), summing to 18 min.", "r²SCAN+rVV10+SOC single point with band energies, 2 runs (14 atoms, 16 k-points): 9.3 min (bands at 19 k-points) and 30 min (with a search for the band edges over many further k-points) on 16 vCPUs (Intel Xeon).", "Together these used 62 vCPU-hours."]}}